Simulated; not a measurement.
{"series": "Core levels after adsorption of compounds of Ru on hydroxylated monoclinic HfO₂(-111), with 2.3 terminal OH and 2.3 bridging OH per nm²", "what_changes": "the ligands", "about": "These values are gathered from the members' own records, and the series may have further members that aren't given here. A pair of members is compared in the methods that have both. The methods disagree on it if two put it in opposite orders, each by more than any stated margin, and it's otherwise too close to tell if one is within that margin. Signs are counted likewise. A percentage is null where the mean size is within the margin. Agreement between methods doesn't show that they're right.", "quantities": [{"quantity": "Ru 3d5/2 binding energy from the clean face's vacuum level, in eV", "methods_and_checks": ["Plane-wave PAW DFT in VASP 6.6.1, as the difference of total energies with and without a core hole, corrected on a surface for the hole's periodic images. Each functional takes the same structure, which r²SCAN+rVV10 in our DFT code relaxed, mostly from a learned potential's proposal. Each element's binding energies are tied to one measured line, so the functionals' agreement on their size shows little, and it's their changes between members that test them. The runs have a frozen core, and on our test molecules r²SCAN's 2p shifts of Al, Si, P and S were on average 6 to 7% larger than all-electron PySCF's, by up to 0.6 eV, and some metals' were off by as large a share or more. A small shift whose initial- and final-state parts nearly cancel can be off by a larger one. A member with unlike atoms of an element gives the sort that its note names. Unless the quantity names an element, that atom can be of another element from one member to the next, as the one that binds comes first. Outside metals each face has its own zero, its vacuum level, so a change of binding energy between faces includes that of their potentials, and spectra wouldn't show it as it stands. Members can differ in their site and coverage, and their own records have the known errors."], "members": [{"member": "RuO4", "note": "3d5/2 of Ru in RuO4, bonded to 4 O, and to 2 O of the surface; its own record has a doubt; its sort is unchecked against measurements. Its energy was slow to settle, probably as electrons drifted into a level that the hole pulls down, so every functional's value may include some or all of that transfer. Its values, but for PBEsol's, are from a second start, which stops sooner, with less transfer of electrons, and where a transfer is real the first may be the better.", "r²SCAN": 292.31, "HSE06": 293.09, "PBEsol": 291.5}, {"member": "RuCp2", "note": "3d5/2 of Ru in RuCp2, bonded to 10 C; its sort is unchecked against measurements", "r²SCAN": 285.48, "HSE06": 285.49, "PBEsol": 285.36}, {"member": "Ru(chd)(CO)3", "note": "3d5/2 of Ru in Ru(chd)(CO)3, bonded to 7 C; its sort is unchecked against measurements", "r²SCAN": 287.24, "HSE06": 287.09, "PBEsol": 286.99}, {"member": "RuCpEt(CO)2", "note": "3d5/2 of Ru in RuCpEt(CO)2, bonded to 8 C; its sort is unchecked against measurements", "r²SCAN": 287.28, "HSE06": 287.22, "PBEsol": 287.01}, {"member": "Ru(dmbd)(CO)3", "note": "3d5/2 of Ru in Ru(dmbd)(CO)3, bonded to 7 C; its sort is unchecked against measurements", "r²SCAN": 287.48, "HSE06": 287.33, "PBEsol": 287.22}, {"member": "Ru(EtCp)2", "note": "3d5/2 of Ru in Ru(EtCp)2 (which has no bond to the surface), bonded to 10 C; its sort is unchecked against measurements", "r²SCAN": 285.2, "HSE06": 285.2, "PBEsol": 285.08}, {"member": "Ru(EtCp)(dmpd)", "note": "3d5/2 of Ru in Ru(EtCp)(dmpd), bonded to 10 C; its sort is unchecked against measurements", "r²SCAN": 285.62, "HSE06": 285.64, "PBEsol": 285.49}], "agreement": {"margin": 0.1, "all methods": {"on_each_member's_sign": {"agree": 7, "disagree": 0}, "on_each_pair's_order": {"agree": 20, "disagree": 0, "too_close_to_tell": 1}}, "HSE06 against r²SCAN": {"on_each_member's_sign": {"agree": 7, "disagree": 0}, "on_each_pair's_order": {"agree": 20, "disagree": 0, "too_close_to_tell": 1}, "mean_difference": 0.0643, "mean_absolute_difference_as_percent_of_the_mean_size": 0.1, "mean_absolute_difference_in_changes_between_members_as_percent_of_their_mean_size": 11.9}, "PBEsol against r²SCAN": {"on_each_member's_sign": {"agree": 7, "disagree": 0}, "on_each_pair's_order": {"agree": 20, "disagree": 0, "too_close_to_tell": 1}, "mean_difference": -0.28, "mean_absolute_difference_as_percent_of_the_mean_size": 0.1, "mean_absolute_difference_in_changes_between_members_as_percent_of_their_mean_size": 9.3}}}, {"quantity": "shift of the named atom's line from the free molecule's, in eV", "methods_and_checks": ["Plane-wave PAW DFT in VASP 6.6.1, as the difference of total energies with and without a core hole, corrected on a surface for the hole's periodic images. Each functional takes the same structure, which r²SCAN+rVV10 in our DFT code relaxed, mostly from a learned potential's proposal. Each element's binding energies are tied to one measured line, so the functionals' agreement on their size shows little, and it's their changes between members that test them. The runs have a frozen core, and on our test molecules r²SCAN's 2p shifts of Al, Si, P and S were on average 6 to 7% larger than all-electron PySCF's, by up to 0.6 eV, and some metals' were off by as large a share or more. A small shift whose initial- and final-state parts nearly cancel can be off by a larger one. A member with unlike atoms of an element gives the sort that its note names. Unless the quantity names an element, that atom can be of another element from one member to the next, as the one that binds comes first. Outside metals each face has its own zero, its vacuum level, so a change of binding energy between faces includes that of their potentials, and spectra wouldn't show it as it stands. Members can differ in their site and coverage, and their own records have the known errors."], "members": [{"member": "RuO4", "note": "3d5/2 of Ru in RuO4, bonded to 4 O, and to 2 O of the surface; counted from free RuO4's Ru bonded to 4 O; its own record has a doubt; its sort is unchecked against measurements. Its energy was slow to settle, probably as electrons drifted into a level that the hole pulls down, so every functional's value may include some or all of that transfer. Its values, but for PBEsol's, are from a second start, which stops sooner, with less transfer of electrons, and where a transfer is real the first may be the better.", "r²SCAN": -3.34, "HSE06": -3.12, "PBEsol": -3.34}, {"member": "RuCp2", "note": "3d5/2 of Ru in RuCp2, bonded to 10 C; counted from free RuCp2's Ru bonded to 10 C; its sort is unchecked against measurements", "r²SCAN": -0.28, "HSE06": -0.28, "PBEsol": -0.36}, {"member": "Ru(chd)(CO)3", "note": "3d5/2 of Ru in Ru(chd)(CO)3, bonded to 7 C; counted from free Ru(chd)(CO)3's Ru bonded to 7 C; its sort is unchecked against measurements", "r²SCAN": -0.17, "HSE06": -0.18, "PBEsol": -0.24}, {"member": "RuCpEt(CO)2", "note": "3d5/2 of Ru in RuCpEt(CO)2, bonded to 8 C; counted from free RuCpEt(CO)2's Ru bonded to 8 C; its sort is unchecked against measurements", "r²SCAN": 0.01, "HSE06": 0.02, "PBEsol": -0.07}, {"member": "Ru(dmbd)(CO)3", "note": "3d5/2 of Ru in Ru(dmbd)(CO)3, bonded to 7 C; counted from free Ru(dmbd)(CO)3's Ru bonded to 7 C; its sort is unchecked against measurements", "r²SCAN": 0.08, "HSE06": 0.07, "PBEsol": 0.0}, {"member": "Ru(EtCp)2", "note": "3d5/2 of Ru in Ru(EtCp)2 (which has no bond to the surface), bonded to 10 C; counted from free Ru(EtCp)2's Ru bonded to 10 C; its sort is unchecked against measurements", "r²SCAN": -0.28, "HSE06": -0.28, "PBEsol": -0.34}, {"member": "Ru(EtCp)(dmpd)", "note": "3d5/2 of Ru in Ru(EtCp)(dmpd), bonded to 10 C; counted from free Ru(EtCp)(dmpd)'s Ru bonded to 10 C; its sort is unchecked against measurements", "r²SCAN": 0.01, "HSE06": 0.03, "PBEsol": -0.05}], "agreement": {"margin": 0.1, "all methods": {"on_each_member's_sign": {"agree": 4, "disagree": 0, "too_close_to_tell": 3}, "on_each_pair's_order": {"agree": 15, "disagree": 0, "too_close_to_tell": 6}}, "HSE06 against r²SCAN": {"on_each_member's_sign": {"agree": 4, "disagree": 0, "too_close_to_tell": 3}, "on_each_pair's_order": {"agree": 15, "disagree": 0, "too_close_to_tell": 6}, "mean_difference": 0.0329, "mean_absolute_difference_as_percent_of_the_mean_size": 6.5, "mean_absolute_difference_in_changes_between_members_as_percent_of_their_mean_size": 6.8}, "PBEsol against r²SCAN": {"on_each_member's_sign": {"agree": 4, "disagree": 0, "too_close_to_tell": 3}, "on_each_pair's_order": {"agree": 16, "disagree": 0, "too_close_to_tell": 5}, "mean_difference": -0.0614, "mean_absolute_difference_as_percent_of_the_mean_size": 10.3, "mean_absolute_difference_in_changes_between_members_as_percent_of_their_mean_size": 2.7}}}, {"quantity": "O 1s binding energy from the clean face's vacuum level, in eV", "methods_and_checks": ["Plane-wave PAW DFT in VASP 6.6.1, as the difference of total energies with and without a core hole, corrected on a surface for the hole's periodic images. Each functional takes the same structure, which r²SCAN+rVV10 in our DFT code relaxed, mostly from a learned potential's proposal. Each element's binding energies are tied to one measured line, so the functionals' agreement on their size shows little, and it's their changes between members that test them. The runs have a frozen core, and on our test molecules r²SCAN's 2p shifts of Al, Si, P and S were on average 6 to 7% larger than all-electron PySCF's, by up to 0.6 eV, and some metals' were off by as large a share or more. A small shift whose initial- and final-state parts nearly cancel can be off by a larger one. A member with unlike atoms of an element gives the sort that its note names. Unless the quantity names an element, that atom can be of another element from one member to the next, as the one that binds comes first. Outside metals each face has its own zero, its vacuum level, so a change of binding energy between faces includes that of their potentials, and spectra wouldn't show it as it stands. Members can differ in their site and coverage, and their own records have the known errors."], "members": [{"member": "RuO4", "note": "1s of O in RuO4, bonded to Ru, and to Hf of the surface; its own record has a doubt; its sort is unchecked against measurements. Its energy was slow to settle, probably as electrons drifted into a level that the hole pulls down, so every functional's value may include some or all of that transfer.", "HSE06": 535.74, "PBEsol": 535.73}, {"member": "Ru(chd)(CO)3", "note": "1s of O in Ru(chd)(CO)3, bonded to C, and to Hf of the surface; its sort is unchecked against measurements", "r²SCAN": 539.03, "HSE06": 539.07, "PBEsol": 538.96}, {"member": "RuCpEt(CO)2", "note": "1s of O in RuCpEt(CO)2, bonded to C, and to Hf of the surface; its sort is unchecked against measurements", "r²SCAN": 538.72, "HSE06": 538.77, "PBEsol": 538.67}, {"member": "Ru(dmbd)(CO)3", "note": "1s of O in Ru(dmbd)(CO)3, bonded to C, and to Hf of the surface; its sort is unchecked against measurements", "r²SCAN": 539.19, "HSE06": 539.23, "PBEsol": 539.13}]}, {"quantity": "shift from the substrate's own line, of a surface atom that the species has changed, in eV", "methods_and_checks": ["Plane-wave PAW DFT in VASP 6.6.1, as the difference of total energies with and without a core hole, corrected on a surface for the hole's periodic images. Each functional takes the same structure, which r²SCAN+rVV10 in our DFT code relaxed, mostly from a learned potential's proposal. Each element's binding energies are tied to one measured line, so the functionals' agreement on their size shows little, and it's their changes between members that test them. The runs have a frozen core, and on our test molecules r²SCAN's 2p shifts of Al, Si, P and S were on average 6 to 7% larger than all-electron PySCF's, by up to 0.6 eV, and some metals' were off by as large a share or more. A small shift whose initial- and final-state parts nearly cancel can be off by a larger one. A member with unlike atoms of an element gives the sort that its note names. Unless the quantity names an element, that atom can be of another element from one member to the next, as the one that binds comes first. Outside metals each face has its own zero, its vacuum level, so a change of binding energy between faces includes that of their potentials, and spectra wouldn't show it as it stands. Members can differ in their site and coverage, and their own records have the known errors."], "members": [{"member": "RuO4", "note": "4f7/2 of surface Hf bonded to 6 O, and to O of the species; its sort is unchecked against measurements", "r²SCAN": -0.03, "HSE06": -0.02, "PBEsol": -0.03}, {"member": "RuCp2", "note": "4f7/2 of surface Hf bonded to 6 O, and to C of the species; its own record has a doubt; its sort is unchecked against measurements. Its energy was slow to settle, probably as electrons drifted into a level that the hole pulls down, so every functional's value may include some or all of that transfer.", "HSE06": 0.29, "PBEsol": 0.2}, {"member": "Ru(chd)(CO)3", "note": "4f7/2 of surface Hf bonded to 6 O, and to O of the species; its sort is unchecked against measurements", "HSE06": 0.24, "PBEsol": 0.2}, {"member": "RuCpEt(CO)2", "note": "4f7/2 of surface Hf bonded to 6 O, and to O of the species; its sort is unchecked against measurements", "r²SCAN": 0.29, "HSE06": 0.34, "PBEsol": 0.27}, {"member": "Ru(dmbd)(CO)3", "note": "4f7/2 of surface Hf bonded to 6 O, and to O of the species; its sort is unchecked against measurements", "HSE06": 0.18}, {"member": "Ru(EtCp)(dmpd)", "note": "4f7/2 of surface Hf bonded to 6 O, and to C of the species; its own record has a doubt; its sort is unchecked against measurements. Its energy was slow to settle, probably as electrons drifted into a level that the hole pulls down, so every functional's value may include some or all of that transfer.", "HSE06": 0.22}]}, {"quantity": "C 1s binding energy from the clean face's vacuum level, in eV", "methods_and_checks": ["Plane-wave PAW DFT in VASP 6.6.1, as the difference of total energies with and without a core hole, corrected on a surface for the hole's periodic images. Each functional takes the same structure, which r²SCAN+rVV10 in our DFT code relaxed, mostly from a learned potential's proposal. Each element's binding energies are tied to one measured line, so the functionals' agreement on their size shows little, and it's their changes between members that test them. The runs have a frozen core, and on our test molecules r²SCAN's 2p shifts of Al, Si, P and S were on average 6 to 7% larger than all-electron PySCF's, by up to 0.6 eV, and some metals' were off by as large a share or more. A small shift whose initial- and final-state parts nearly cancel can be off by a larger one. A member with unlike atoms of an element gives the sort that its note names. Unless the quantity names an element, that atom can be of another element from one member to the next, as the one that binds comes first. Outside metals each face has its own zero, its vacuum level, so a change of binding energy between faces includes that of their potentials, and spectra wouldn't show it as it stands. Members can differ in their site and coverage, and their own records have the known errors."], "members": [{"member": "RuCp2", "note": "1s of C in RuCp2, bonded to H, 2 C and Ru, and to Hf of the surface; its sort is unchecked against measurements", "r²SCAN": 289.7, "HSE06": 289.79, "PBEsol": 289.77}, {"member": "Ru(chd)(CO)3", "note": "1s of C in Ru(chd)(CO)3, bonded to O and Ru; its own record has a doubt; its sort is unchecked against measurements. Its energy was slow to settle, probably as electrons drifted into a level that the hole pulls down, so every functional's value may include some or all of that transfer.", "HSE06": 293.28, "PBEsol": 292.74}, {"member": "RuCpEt(CO)2", "note": "1s of C in RuCpEt(CO)2, bonded to 2 H, C and Ru; its sort is unchecked against measurements", "r²SCAN": 289.17, "HSE06": 289.18, "PBEsol": 289.26}, {"member": "Ru(dmbd)(CO)3", "note": "1s of C in Ru(dmbd)(CO)3, bonded to O and Ru; its own record has a doubt; its sort is unchecked against measurements. Its energy was slow to settle, probably as electrons drifted into a level that the hole pulls down, so every functional's value may include some or all of that transfer.", "HSE06": 293.43, "PBEsol": 292.89}, {"member": "Ru(EtCp)2", "note": "1s of C in Ru(EtCp)2 (which has no bond to the surface), bonded to H, 2 C and Ru; its sort is unchecked against measurements", "r²SCAN": 289.54, "HSE06": 289.62, "PBEsol": 289.62}, {"member": "Ru(EtCp)(dmpd)", "note": "1s of C in Ru(EtCp)(dmpd), bonded to 2 H, C and Ru, and to Hf of the surface; its sort is unchecked against measurements", "r²SCAN": 288.88, "HSE06": 288.94, "PBEsol": 288.97}]}]}